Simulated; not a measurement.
{"formula": "Ba3Sn5", "space_group": "Cmcm", "property": "vacancy", "of": {"defect": "Sn vacancy", "site": ["Sn", "4c", 0, 0.5542, 0.25], "charge": 0}, "method": {"name": "r²SCAN supercell, relaxed in a fixed cell", "program": "dft", "known_error": "In 25 pure metals the vacancy's energy was 0.3 eV from the measured one on average and up to 1.1 eV off; no alloy or metallic compound was checked, and of magnetic compounds only two oxides, whose O vacancies were 0.3 and 0.9 eV too high."}, "notes": ["It is in a supercell of 48 atoms that repeats every 11.1 Å.", "Its cell was run without spin, so no moment was looked for.", "In the compound the chemical potential of Sn is at most its element's, and wherever it is lower, the vacancy costs less by as much.", "An element's sites are numbered in the order in which the structure lists them.", "The values leave out spin–orbit coupling."], "values": {"formation_energy_with_its_atom_put_in_its_element_eV": 0.92, "the_same_with_no_atom_moved_eV": 1.02, "element_as": "grey Sn (space group Fd-3m)", "change_of_net_moment_muB": null}, "structure": {"cell": {"a": 11.116, "b": 9.123, "c": 11.231}, "sites": [["Ba", "4c", 0, 0.1506, 0.25], ["Ba", "8e", 0.2946, 0, 0], ["Sn", "4c", 0, 0.5542, 0.25], ["Sn", "8f", 0, 0.194, 0.5618], ["Sn", "8g", 0.1906, 0.7876, 0.25]], "relaxed_in": "r²SCAN", "starting_structure": "a measured one from the Crystallography Open Database"}, "ground_state": {"method": "r²SCAN", "program": "dft", "energy_above_hull_meV_per_atom": 11, "magnetic_order": "none"}, "notes_on_the_results": {"notes": ["Of the sites that DFT relaxed, the cheapest is Sn1.", "Relaxing moves the nearest atoms: 4 Sn by up to 0.11 Å inwards.", "A learned potential (PET-OMat) gave DFT its first guesses, and found no other low minimum by pushing the atoms around this vacancy. Also relaxed: Sn3 from the undistorted crystal, 0.30 eV higher (its largest move is Sn's 0.35 Å); Sn2, 0.34 eV higher (its largest move is Sn's 0.15 Å); Sn3 from its first guess, 0.36 eV higher (its largest move is Sn's 0.70 Å and its shortest new contact is Sn–Sn at 3.13 Å). That comparison is only on the relaxation's coarser k-points."]}, "run_times": {"this_property": ["The learned potential PET-OMat, relaxations of a supercell with a vacancy (47 atoms, 3 defect positions): 49 s on 16 vCPUs (AMD EPYC).", "r²SCAN relaxation in a fixed cell, 6 runs (15 k-points): from 44 s (48 atoms, 4 steps) to 2.8 min (47 atoms, 11 steps) on 16 vCPUs (AMD EPYC), summing to 7.5 min.", "r²SCAN single point, 5 runs: from 24 s (16 atoms, 360 k-points) to 2.1 min (47 atoms, 120 k-points) on 16 vCPUs (AMD EPYC), summing to 4.1 min.", "r²SCAN single point (16 atoms, 45 k-points): 16 s on 4 vCPUs (AMD EPYC).", "Together these used 3.3 vCPU-hours.", "Its runs, timed or not, include those on the perfect crystal, but not any shared ones behind its element's energy."]}}